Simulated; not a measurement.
{"formula": "Li3Y2AlS6", "space_group": "C2/m", "property": "band gap", "method": {"name": "HSE06, without phonons or spin–orbit coupling, but for the values that name the coupling", "program": "dft", "known_error": "In our tests on 150 semiconductors to which it gave 1 to 4 eV, HSE06 missed the measured gap by 0.3 eV on average, and was up to about 1 eV too narrow in ionic ones."}, "notes": ["HSE06's band edges were sought on its k-mesh, at points where the ground state's bands lie at or near their edges, and where its own levels pointed to a narrower gap. So a place that symmetry doesn't fix is usually taken from those bands, and is only rough.", "Coordinates of k are in the reciprocal axes of the conventional cell."], "values": {"band_gap_eV": 2.84, "gap_type": "indirect", "valence_top_at": "near k = (0, 0.38, 0)", "conduction_bottom_at": "near k = (0.32, 0.99, −0.4)", "least_direct_gap_eV": 3.25, "least_direct_gap_at": "near k = (0.3, 1, −0.3)", "band_gap_with_spin_orbit_eV": 2.83}, "structure": {"cell": {"a": 6.559, "b": 11.402, "c": 6.483, "beta": 109.15}, "sites": [["Li", "2a", 0, 0, 0], ["Li", "4g", 0, 0.3488, 0], ["Y", "4h", 0, 0.168, 0.5], ["Al", "2d", 0, 0.5, 0.5], ["S", "4i", 0.2706, 0, 0.7354], ["S", "8j", 0.2312, 0.3476, 0.7412]], "relaxed_in": "r²SCAN", "starting_structure": "a calculated one from the Alexandria database"}, "ground_state": {"method": "r²SCAN", "program": "dft", "energy_above_hull_meV_per_atom": 67, "band_gap_eV": 2.33, "magnetic_order": "none"}, "notes_on_the_results": {"notes": ["The gap with spin–orbit coupling is HSE06's, less the 0.01 eV that the coupling takes from the gap in r²SCAN on this structure."]}, "run_times": {"this_property": ["HSE06 single point with band energies (12 atoms, 36 k-points, bands at 9 k-points): 18 s on 16 vCPUs (Intel Xeon).", "r²SCAN+SOC single point with band energies (12 atoms, 36 k-points, with a search for the band edges over many further k-points): 10 s on 16 vCPUs (Intel Xeon).", "Together these used 7.5 vCPU-minutes.", "Of these, the runs added for a study of the band edges with spin–orbit coupling (methods run: r²SCAN+SOC) used 2.7 vCPU-minutes.", "A calculation may also rest on runs that weren't added for it."]}}